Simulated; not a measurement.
{"material": "amorphous Ta₅₇Bi₂₂Hf₂₁ oxide", "family": "optical oxide films and glasses", "design": {"base": "Ta", "second": "Bi", "second_percent": 22, "third": "Hf", "third_percent": 21, "fourth": null, "fourth_percent": 0}, "nominal_atomic_percent": {"Bi": 6.93, "Hf": 6.61, "O": 68.5, "Ta": 17.95}, "method": "One cell of this glass, which learned potentials quenched from the melt and DFT then relaxed. One cell's values scatter about the glass's. Springs kept the hot anions from pairing. So fast a quench leaves more disorder than a real glass has, and the composition may really crystallise or unmix. VASP then calculated the cells in r²SCAN+rVV10 at one k-point, without spin. A cell counts as relaxed if no force is over 0.15 eV/Å. A learned potential proposes how the ions follow a strain or a field, and directions in which it slides are pinned. That can leave one cell's modulus a fifth too high. The moduli are Voigt's averages, an upper bound. Neighbours are counted within 1.32 times the cation's usual distance to its three nearest anions, and their means are over the cations. The mean bond length averages each kind of bond's median. The formation energy is from the elements' crystals and molecules, whose runs had their own cutoff and k-meshes, with no correction. The electrons' responses are plain r²SCAN's. ε∞ and the Born charges are from our DFT code, by perturbation theory on a 3×3×3 mesh, and the ions' part of κ from its r²SCAN+rVV10 forces at one k-point. For the charges and the ions' part, our DFT code first relaxed each cell's atoms and volume again, in r²SCAN+rVV10. ε∞, the other values and any relaxed structure shown are of the cells as VASP had relaxed them. The spectrum is VASP's, of independent electrons on a 2×2×2 mesh, with the empty bands raised by HSE06's shift. Tauc's line is fitted where α is 30,000 to 200,000 per cm, and no gap is given where it ends well below the cells' lowest transitions. The index is at 633 nm, from our DFT code's ε∞, with that spectrum's dispersion.", "check_against_measurements": {"summary": "Against measurements on dense films and bulk glasses of oxides and oxynitrides, this method's mean error, and its root-mean-square error in a change, were: density 1% low and 5% (45 cases); Young's modulus 18% low and 21% (29 cases); index 1% high and 3% (34 cases); dielectric constant κ 3% low and 37% (76 cases); Tauc gap 13% low and 23% (31 cases, and 1 with no value). Over amorphous materials of all sorts, they were 1% high and 2% for 50 bond lengths, and 1% high and 13% for 53 coordination numbers. No formation energy or thermal conductivity was compared. Those cases had ε∞, the Born charges and the forces from VASP, so the index and κ with our DFT code's haven't been compared with measurements.", "properties": {"density": {"bar": "met", "least_change_taken_as_resolved": "12%"}, "Young's modulus": {"bar": "missed, with an error in a change of 21% (23% among films), against a bar of 11% and 64% for predicting no change", "least_change_taken_as_resolved": "26%"}, "refractive index": {"bar": "missed, with an error in a change of 4.1% among films, against a bar of 3.5% and 19% for predicting no change", "least_change_taken_as_resolved": "7%"}, "dielectric constant κ": {"bar": "missed, with an error in a change of 37% (45% among films), against a bar of 15% and 90% for predicting no change", "least_change_taken_as_resolved": "57%"}, "Tauc gap": {"bar": "missed, with an error in a change of 23%, against a bar of 9% and 39% for predicting no change", "least_change_taken_as_resolved": "26%"}, "mean bond length": {"bar": "missed, with an error in a change of 2.7% among films, against a bar of 2% and 22% for predicting no change", "least_change_taken_as_resolved": "4%"}, "mean coordination number": {"bar": "missed, with an error in a change of 13% (15% among films), against a bar of 10% and 69% for predicting no change", "least_change_taken_as_resolved": "17%"}}}, "atoms_in_the_cell": {"Bi": 7, "Hf": 6, "O": 70, "Ta": 19}, "density_g_per_cm3": 8.502, "youngs_modulus_gpa": 99.775, "mean_coordination": 5.969, "mean_bond_length_angstrom": 2.077, "formation_energy_ev_per_atom": -2.863, "static_dielectric_constant": 26.224, "refractive_index": 2.227, "tauc_gap_ev": 4.258, "bulk_modulus_gpa": 91.097, "shear_modulus_gpa": 37.866, "electronic_dielectric_constant": 4.737, "hse06_gap_between_levels_at_gamma_ev": 4.204, "failures": [], "structure_from_the_learned_potential": {"cubic_cell_side_angstrom": 11.218, "positions_angstrom": {"Bi": [[1.227, 0.124, 6.77], [10.314, 3.217, 0.032], [10.917, 7.015, 10.252], [6.802, 6.337, 8.617], [0.774, 4.166, 5.266], [4.415, 5.901, 3.09], [2.604, 0.478, 10.138]], "Hf": [[9.547, 5.462, 3.26], [5.123, 0.581, 2.369], [7.311, 6.194, 0.723], [3.392, 8.758, 5.006], [10.925, 10.849, 0.034], [8.869, 9.374, 6.749]], "O": [[2.953, 8.939, 3.131], [5.535, 0.189, 8.458], [8.856, 7.235, 2.436], [7.691, 4.927, 7.307], [3.371, 8.592, 0.401], [2.584, 1.399, 8.177], [0.616, 0.048, 9.595], [8.236, 9.407, 8.74], [3.191, 9.97, 9.083], [1.448, 3.249, 2.877], [6.374, 10.359, 10.71], [9.23, 2.61, 2.447], [8.392, 6.11, 10.322], [5.288, 7.75, 4.26], [3.126, 0.682, 2.495], [7.367, 0.933, 2.555], [9.921, 11.143, 7.324], [0.241, 8.456, 2.96], [9.372, 10.275, 2.612], [5.472, 7.066, 1.506], [8.924, 11.213, 11.071], [1.035, 1.881, 5.637], [9.431, 2.916, 7.014], [9.052, 1.074, 5.001], [9.997, 8.852, 10.925], [10.031, 6.974, 4.752], [4.62, 4.853, 8.456], [5.546, 6.705, 6.648], [11.122, 1.456, 0.741], [2.542, 6.473, 2.407], [4.664, 9.755, 6.237], [10.344, 9.383, 5.268], [1.658, 8.621, 5.972], [0.587, 5.888, 6.623], [3.089, 6.242, 10.321], [7.798, 4.758, 2.035], [9.757, 4.171, 4.857], [0.802, 6.858, 0.865], [5.051, 1.072, 0.388], [7.945, 1.294, 8.974], [7.235, 2.471, 0.234], [0.151, 0.833, 3.357], [1.21, 9.944, 0.963], [5.849, 5.131, 10.986], [3.225, 7.204, 7.804], [3.419, 2.628, 4.377], [7.941, 8.795, 4.741], [10.428, 4.753, 1.554], [5.018, 4.414, 5.615], [7.658, 5.748, 4.685], [7.4, 10.881, 6.559], [7.317, 8.24, 0.402], [3.382, 4.478, 1.225], [1.287, 8.206, 9.663], [5.406, 2.539, 9.227], [7.016, 2.29, 6.402], [1.006, 4.114, 0.058], [4.573, 1.886, 6.627], [5.134, 8.05, 9.883], [0.395, 5.521, 3.475], [5.406, 2.699, 2.686], [10.376, 8.148, 7.581], [7.129, 3.319, 4.207], [3.084, 3.233, 9.874], [5.458, 0.715, 4.58], [7.732, 7.677, 6.983], [2.471, 11.041, 4.966], [5.362, 9.89, 1.982], [3.213, 6.581, 5.144], [2.743, 4.12, 6.962]], "Ta": [[1.987, 1.382, 3.805], [5.544, 0.114, 6.609], [1.309, 4.851, 1.811], [1.785, 8.345, 1.772], [9.476, 0.886, 3.275], [3.793, 2.967, 8.103], [4.002, 4.733, 10.697], [8.11, 3.884, 5.865], [7.295, 2.804, 2.091], [6.847, 7.302, 5.288], [8.595, 1.254, 7.222], [0.09, 7.582, 6.103], [3.152, 8.127, 9.477], [9.686, 8.636, 3.528], [3.871, 5.747, 6.734], [6.298, 1.195, 10.14], [5.27, 2.7, 4.814], [5.335, 8.738, 0.508], [8.188, 9.606, 10.525]]}}, "structure_relaxed_by_dft": {"cubic_cell_side_angstrom": 11.147, "positions_angstrom": {"Bi": [[1.251, 0.036, 6.986], [10.28, 2.868, 0.127], [10.778, 6.79, 10.139], [6.458, 6.215, 8.596], [0.766, 3.83, 5.117], [4.384, 6.104, 3.219], [2.511, 0.974, 10.362]], "Hf": [[9.513, 5.35, 3.287], [4.952, 0.674, 2.255], [7.382, 6.219, 0.827], [3.408, 8.97, 4.955], [0.024, 10.338, 10.765], [8.871, 9.176, 6.782]], "O": [[3.028, 8.721, 3.052], [5.539, 0.374, 8.329], [8.753, 7.105, 2.464], [7.39, 4.759, 7.232], [3.375, 8.475, 0.46], [2.656, 1.521, 8.13], [0.758, 0.069, 9.159], [8.439, 9.447, 8.769], [3.248, 10.1, 9.318], [1.168, 3.117, 2.911], [6.442, 10.413, 10.649], [9.177, 2.427, 2.251], [8.574, 6.039, 10.469], [5.355, 7.859, 4.319], [2.975, 0.799, 2.175], [7.203, 0.939, 2.53], [10.078, 10.97, 7.235], [0.217, 8.383, 2.955], [8.954, 10.026, 2.718], [5.538, 7.147, 1.557], [9.29, 11.078, 0.048], [0.894, 1.64, 5.427], [9.454, 2.879, 7.05], [9.026, 1.051, 4.962], [9.918, 8.622, 10.887], [10.042, 6.817, 4.81], [4.421, 4.985, 8.389], [5.327, 6.671, 6.709], [0.468, 1.224, 0.283], [2.457, 6.374, 2.382], [4.715, 9.929, 6.174], [10.336, 9.247, 5.271], [1.694, 8.773, 6.011], [1.26, 6.03, 6.508], [2.95, 6.264, 10.297], [7.726, 4.695, 2.129], [9.64, 3.975, 4.781], [0.703, 6.709, 0.876], [4.95, 1.159, 0.23], [8.056, 1.168, 9.033], [7.198, 2.501, 0.2], [11.121, 0.579, 3.076], [1.275, 9.892, 1.035], [5.793, 5.207, 10.984], [3.084, 7.367, 7.86], [3.133, 2.515, 4.254], [7.952, 8.595, 4.886], [10.314, 4.645, 1.56], [4.613, 4.579, 5.328], [7.594, 5.651, 4.738], [7.497, 10.744, 6.578], [7.316, 8.238, 0.351], [3.244, 4.382, 1.241], [1.142, 8.48, 9.859], [5.545, 2.769, 9.072], [7.131, 2.053, 6.492], [0.936, 4.014, 0.026], [4.673, 2.107, 6.487], [5.088, 8.046, 9.802], [0.411, 5.433, 3.49], [5.281, 2.796, 2.537], [10.407, 7.885, 7.541], [6.931, 3.22, 4.284], [3.156, 3.22, 9.878], [5.333, 0.848, 4.46], [7.592, 7.601, 7.135], [2.504, 10.85, 4.609], [5.269, 9.933, 1.929], [3.212, 6.815, 5.045], [2.668, 4.052, 6.917]], "Ta": [[1.753, 1.138, 3.607], [5.708, 0.323, 6.449], [1.23, 4.802, 1.769], [1.762, 8.207, 1.769], [9.219, 0.725, 3.207], [3.84, 3.015, 8.03], [3.929, 4.798, 10.708], [8.008, 3.733, 5.852], [7.201, 2.821, 2.034], [6.754, 7.171, 5.424], [8.736, 1.17, 7.257], [0.255, 7.528, 6.03], [3.05, 8.297, 9.551], [9.593, 8.491, 3.587], [3.42, 5.88, 6.719], [6.26, 1.285, 9.953], [4.92, 2.849, 4.604], [5.346, 8.728, 0.489], [8.232, 9.677, 10.546]]}}, "run_times": ["r²SCAN response to a field in our DFT code, 8 runs (98 to 102 atoms): 40 to 61 s each on one H100.", "r²SCAN+rVV10 relaxation in our DFT code, 4 runs (98 to 102 atoms): 85 to 117 s each on 8 vCPUs (AMD EPYC, Intel Xeon).", "r²SCAN+rVV10 force constants in our DFT code, along moves proposed by the learned potential PET-MAD-S 1.6, 4 runs (98 to 102 atoms): 173 to 251 s each on 8 vCPUs (AMD EPYC)."]}